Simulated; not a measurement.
{"step": "CH2CHCHC* → CHCHCHC* + H*", "face": "Ni₂Al₃(10-11)", "about": "Part of a network of reactions for the thermal atomic layer deposition of Ni2Al3 on itself. The slab was cut from the crystal at rev-vdW-DF2's lattice (a = 4.023, c = 4.895 Å), and is 8.5 Å thick, with its lowest 56% of atoms held and Al outermost. In rev-vdW-DF2 it had the lowest surface energy of 27 endings of 9 low-index faces that aren't polar, each in its smallest cell, at chemical potentials midway between those of the film's equilibria with its two neighbouring solids. In rev-vdW-DF2's tests of this slab with Cl, CO and an adatom, a finer k-mesh than the energies' moved an energy of adsorption by up to 0.01 eV (0.9%), a wider cell (where the site was the same) by 0.01 eV (0.9%), and more held layers by 0.04 eV (2.9%), where the percentages are of those energies' mean size.", "method": "Plane-wave PAW DFT in our DFT code. rev-vdW-DF2 made the structures and vibrations, from starts that learned potentials proposed, and r²SCAN+rVV10, optB88-vdW and RPBE are single points on those structures. optB88-vdW is close kin to rev-vdW-DF2, so their agreement shows little, and RPBE has no dispersion, so it binds large fragments too weakly. A star marks what is adsorbed. Each fragment is alone in its cell on a clean face, where a film that grows is crowded and rough. Energies are electronic, with no zero-point energy unless they say so. The slab is Al60Ni30, with its lowest 50 atoms held, in a cell of 1.21 nm² by 25 Å, with a dipole correction. Its k-mesh is 2×2 shifted for structures and 3×3 for energies, which are extrapolated from a Gaussian smearing of 0.2 eV. Each energy had a search for lower electronic states. rev-vdW-DF2's also tested for a magnet, and the other methods have spin only where it found one. Wavenumbers are with the slab held still, so by the reduced mass the stretch of a bond to one of its atoms is too low, by up to about half where that atom is much the lighter. Reactants and products are each at their lowest found, and apart, from runs that aren't among those timed here. Atoms count as bonded within 1.22 times the sum of their covalent radii plus 0.1 Å, and hollows of different stacking aren't told apart.", "search": "The learned potential PET-MAD began 18 scans and 40 guesses with the bonds half made, and refined the lowest, which it also tried at 24 other places. Another learned potential climbed from 32 copies of the lowest tops. DFT tried 2 of the lowest paths, and a lower one may exist. Moves between sites and conformers are taken to be faster than the step. One calculator jumped between all these structures, which is the likely cause of any warning on its trajectory's energy.", "known_errors": ["Against 15 barriers of small molecules on Ru, Rh, Ir and NiAl, derived from measurements (three are those of functionals that match molecular beams, one of them RPBE), the mean absolute error was 0.41 eV (46% of the mean size) in rev-vdW-DF2, 0.50 (55%) in r²SCAN+rVV10, 0.35 (39%) in optB88-vdW and 0.16 (18%) in RPBE. On average rev-vdW-DF2 put the 7 from the gas 0.56 eV (77%) too low, the 5 splittings on the surface 0.29 eV (31%) too low and the 3 recombinations 0.28 eV (22%) too high. In rev-vdW-DF2, 29 differences between them of over 0.2 eV (0.87 on average) were 58% off, and 86% had the right sign. So rev-vdW-DF2 missed our pass mark (0.2 eV and 25%, with differences under 50% off and 85% right in sign). RPBE met it. Trends between faces are barely tested. No measured case had a halogen, a precursor or a large ligand, or was on Mo or a silicide.", "A random 162 steps were searched again on PET-MAD alone, about three times as hard and from another seed. In rev-vdW-DF2 its top was over 0.1 eV lower (about 14% of a typical barrier) in 24, and that much higher in 11. Only 10 of the lower ones were converged saddles that lead to the products, and those were at most 0.5 eV lower.", "As a test of the program alone, VASP made r²SCAN+rVV10 single points on the same structures for 1099 steps of smaller fragments without spin. Its barriers differed from our DFT code's by a mean 0.004 eV (0.6% of their mean size), and by at most 0.03."], "outcome": "The top is a saddle that was converged on DFT's forces, with a negative curvature along its mode. DFT relaxations from its two sides gave the structures before and after it. Those could stop at 0.05 eV/Å, so either may be a shelf and no true minimum.", "top_above_the_reactants_eV": {"rev-vdW-DF2": 0.89, "r²SCAN+rVV10": 0.95, "optB88-vdW": 0.88, "RPBE": 0.99, "range": "0.11 eV, 12% of their mean size (0.07 eV without RPBE)"}, "reaction_energy_eV": {"rev-vdW-DF2": 0.01, "r²SCAN+rVV10": 0.01, "optB88-vdW": -0.02, "RPBE": 0.12, "range": "0.14 eV, of values near zero (0.03 eV without RPBE)", "signs": "too near zero to tell"}, "rates": {"about": "By transition-state theory, at kT/h over the highest in free energy of the top and the two sides, with no tunnelling, diffusion or count of equivalent paths. Where two fragments meet, a constant is per site, and is to be multiplied by both coverages. The adsorbate's atoms vibrate harmonically on a rigid slab, with imaginary modes and those under 50 cm⁻¹ raised to that, which understates the entropy of what is loosely bound.", "°C": [200, 300, 400], "forward": {"rev-vdW-DF2_zero_point_change_to_the_top_eV": -0.15, "rev-vdW-DF2_prefactor_over_the_top_at_300_°C_per_s": "4.0e+12", "log10_rate_constant_per_s": {"rev-vdW-DF2": [4.7, 6.1, 7.1], "r²SCAN+rVV10": [4.0, 5.6, 6.6], "optB88-vdW": [4.7, 6.2, 7.2], "RPBE": [3.6, 5.2, 6.4], "range": [1.1, 1.0, 0.8], "range_without_RPBE": [0.7, 0.6, 0.6]}}, "backward": {"rev-vdW-DF2_zero_point_change_to_the_top_eV": -0.01, "rev-vdW-DF2_prefactor_over_the_top_at_300_°C_per_s": "1.2e+13", "log10_rate_constant_per_s": {"rev-vdW-DF2": [3.8, 5.5, 6.6], "r²SCAN+rVV10": [3.2, 4.9, 6.2], "optB88-vdW": [3.6, 5.3, 6.5], "RPBE": [3.9, 5.6, 6.7], "range": [0.7, 0.7, 0.5], "range_without_RPBE": [0.6, 0.6, 0.4]}}}, "in_rev-vdW-DF2": {"apart": {"CH2CHCHC*": "C to 4 Al; C to 1 Al", "CHCHCHC*": "C to 4 Al; C to 1 Al; C to 2 Al", "H*": "H to 1 Al"}, "along_the_path": {"before": {"eV_against_the_top_on_the_structures_mesh": -0.93, "parting_C6–H8_Å": 1.11, "bonded": "C to 4 Al; C to 1 Al"}, "top": {"eV_against_the_top_on_the_structures_mesh": 0.0, "parting_C6–H8_Å": 1.73, "bonded": "C to 4 Al; C to 1 Al; H to 1 Al"}, "after": {"eV_against_the_top_on_the_structures_mesh": -0.59, "parting_C6–H8_Å": 3.19, "bonded": "C to 4 Al; C to 1 Al; C to 2 Al; H to 1 Al"}}, "at_the_top": {"bonds_to_the_slab_Å": {"C1–Al(s)": [2.02, 2.1, 2.13, 2.23], "C6–Al(s)": [2.0], "H8–Al(s)": [1.73]}, "own_bonds_Å": {"C1–C2": 1.45, "C2–H3": 1.1, "C2–C4": 1.4, "C4–H5": 1.1, "C4–C6": 1.41, "C6–H7": 1.09}, "bader_charge_e": -3.22, "bader_charges_e": {"C1": -2.06, "C2": -0.05, "H3": 0.01, "C4": -0.04, "H5": 0.01, "C6": -0.62, "H7": 0.02, "H8": -0.5}, "work_function_eV": {"clean": 3.87, "with_it": 3.85}, "largest_move_of_a_slab_atom_Å": 0.36, "wavenumbers_cm-1": "938i 84 177 206 289 391 404 462 567 589 746 777 912 930 1010 1062 1165 1195 1301 1385 1432 2985 3022 3039", "structure_Å": "C1 0.00 0.00 0.95; C2 -0.10 0.35 2.35; H3 -0.64 -0.33 3.03; C4 0.47 1.49 2.92; H5 0.37 1.64 4.00; C6 1.21 2.38 2.10; H7 1.93 3.04 2.59; H8 0.40 3.87 1.78; Al(s) 1.69 -0.89 0.00; Al(s) -1.52 1.04 -0.07; Al(s) 1.13 1.77 0.20; Al(s) -0.89 -1.56 0.02; Al(s) 0.42 4.58 0.20"}}, "run_times": ["a search for a fragment's poses with the learned potential PET-MAD (98 atoms): 462 s on 16 vCPUs (AMD EPYC).", "a search for a step's saddles with the learned potential PET-MAD (98 atoms): 1,815 s on 16 vCPUs (Intel Xeon).", "rev-vdW-DF2 search for a saddle and its ends in our DFT code, with the learned potential PET-MAD choosing the steps (98 atoms): 1,123 s on 16 vCPUs (Intel Xeon).", "rev-vdW-DF2 relaxation of a slab in our DFT code (90 atoms): 31 s on 16 vCPUs (AMD EPYC).", "rev-vdW-DF2 single point on a slab in our DFT code, with a search for lower electronic states, 3 runs (90 to 98 atoms): 43 to 650 s each on 16 vCPUs (AMD EPYC, Intel Xeon).", "r²SCAN+rVV10 single point on a slab in our DFT code, with a search for lower electronic states, 2 runs (90 to 98 atoms): 135 to 137 s each on 16 vCPUs (AMD EPYC).", "optB88-vdW single point on a slab in our DFT code, with a search for lower electronic states, 2 runs (90 to 98 atoms): 32 to 62 s each on 16 vCPUs (AMD EPYC, Intel Xeon).", "RPBE single point on a slab in our DFT code, with a search for lower electronic states, 2 runs (90 to 98 atoms): 42 to 72 s each on 16 vCPUs (AMD EPYC, Intel Xeon).", "searches for saddles and their ends with a learned potential, and not DFT (98 atoms): 10 s on one shared H100.", "rev-vdW-DF2 force constants of an adsorbate by finite differences in our DFT code, 2 runs (98 atoms): 456 to 1,023 s each on 16 vCPUs (AMD EPYC, Intel Xeon)."]}